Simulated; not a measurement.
{"formula": "Ni2RhTe4", "space_group": "P-1", "property": "optical response and colour of a metal", "method": {"name": "r²SCAN", "program": "dft", "known_error": "In our tests on 21 metals, its reflectance near 633 nm missed the measured one by 4 percentage points in the median, but by 19 to 28 in copper, TiN and AuAl₂, and in an earlier test by 38 in VN."}, "notes": ["The spectrum is that of independent particles, without local fields or spin–orbit coupling. The free electrons' damping isn't calculated, but taken as 0.1 eV. The transitions between bands are smeared by 0.1 eV, and their lifetimes, which would smooth peaks and dips, are left out.", "A reflectance is a flat surface's at normal incidence, and the colour is that of its mirror reflection in daylight. They and ε are means over polarisations. The film is free-standing and has that mean ε, and the sunlight is AM1.5G. The sphere is far smaller than the wavelength, and a value for a range is a mean over photon energy.", "The lowest plasmon is taken as the first energy at which ε₁ rises through zero with an ε₂ under 2, or under 5 if that zero is sharp. The strongest peak of energy loss can lie far higher. Over 8 eV ε₁ often grazes zero, so the plasmon can be many eV wide, and another zero could have counted. Its energy hasn't been tested against measurement."], "caution": "The crystal's structure or ground state is in some doubt; see the notes after the results.", "values": {"unscreened_plasma_energy_of_free_electrons_eV": 3.05, "least_unscreened_plasma_energy_over_polarisations_eV": 2.59, "polarisation_of_plasmon_and_onset": "in the direction in which the crystal conducts best", "lowest_plasmon_eV": 18.22, "interband_onset_eV": null, "reflectance_percent": {"450 nm": 48, "550 nm": 51, "633 nm": 53, "650 nm": 53}, "permittivity_at_633_nm": {"ε1": -0.12, "ε2": 20}, "interband_ε2": {"0.5 eV": 59, "0.75 eV": 35, "1 eV": 28, "1.25 eV": 24, "1.5 eV": 23, "2 eV": 19, "3 eV": 11, "5 eV": 6.7}, "plasmonic_quality_−ε1/ε2_at_633_nm": 0.01, "colour_CIELAB": {"L*": 77, "a*": 0, "b*": 3, "C*": 3}, "sunlight_absorbed_by_an_opaque_piece_percent": 46, "daylight_through_a_10_nm_film_percent": 27, "width_of_hyperbolic_range_eV": 0.0, "absorption_of_a_small_sphere_in_water_um2_per_um3": {"400 to 700 nm": 17, "700 to 1350 nm": 5.7}, "mean_interband_ε2_from_800_to_2500_nm": 31}, "structure": {"cell": {"a": 4.166, "b": 6.328, "c": 6.373, "alpha": 66.85, "beta": 78.49, "gamma": 85.25}, "sites": [["Ni", "2i", 0.4011, 0.3349, 0.4318], ["Rh", "1a", 0, 0, 0], ["Te", "2i", 0.066, 0.4504, 0.7559], ["Te", "2i", 0.4198, 0.0322, 0.257]], "relaxed_in": "r²SCAN", "starting_structure": "a calculated one from the Alexandria database"}, "ground_state": {"method": "r²SCAN", "program": "dft", "energy_above_hull_meV_per_atom": 25, "magnetic_order": "none"}, "notes_on_the_results": {"notes": ["The free electrons' plasma energy is 3.05 eV (3.4 perpendicular to the bc plane, 3.1 along c and 2.6 perpendicular to the ac plane). The plasmon is given for light polarised in the direction in which the crystal conducts best. That polarisation's ε₁ first rises through zero at 0.80 eV, but with an ε₂ of 26 that is too damped to count as a plasmon. The lowest zero that is sharp, or has little loss, is the plasmon at 18.22 eV.", "For light polarised in the direction in which the crystal conducts best, the ε₂ of the transitions between bands is already over 1 at 0.3 eV, the lowest energy that is looked at, so no onset is given. A clear window, in which it stays under 1 just above the plasmon, is looked for only where the plasmon lies under 5 eV.", "At 633 nm, by axis, ε is −2.4 + 21i at 32° from b, −2.2 + 22i at 56° from a and 4.2 + 16i at 50° from c. Depending on the polarisation, the reflectance runs from 46 to 58%, a contrast of 12 points.", "The absorption of a small sphere of it in water has no strong, clear peak between 0.5 and 5 eV, but rises to 61 μm² per μm³ by 5 eV. The sphere's plasmon needs ε₁ near −3.5 and a small ε₂.", "From 1.67 eV to 8 eV, the highest that is looked at, ε₁ is negative for one polarisation and positive for another, and that is the widest of several such stretches. But to count as hyperbolic it has to be larger in size than ε₂ in both, and no such range is 0.05 eV wide. Within that stretch it comes nearest at 5.38 eV, where ε is −2.5 + 7.0i at 8° from c and 2.4 + 6.9i at 26° from a.", "The remaining notes are on the crystal's structure and ground state.", "Another structure of this formula, one built by analogy with a form of Ni₂RhS₄, in space group Imma, lies 22 meV per atom below the crystal."]}, "run_times": {"this_property": ["r²SCAN single point with independent-particle optics (7 atoms, 462 k-points, 119 bands, k·p interpolation between the k-points): 59 s on 16 vCPUs (AMD EPYC)."]}}